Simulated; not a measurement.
{"formula": "Pd4CuGaAs", "space_group": "P4/mmm", "property": "optical response and colour of a metal", "method": {"name": "r²SCAN", "program": "dft", "known_error": "In our tests on 21 metals, its reflectance near 633 nm missed the measured one by 4 percentage points in the median, but by 19 to 28 in copper, TiN and AuAl₂, and in an earlier test by 38 in VN."}, "notes": ["The spectrum is that of independent particles, without local fields or spin–orbit coupling. The free electrons' damping isn't calculated, but taken as 0.1 eV. The transitions between bands are smeared by 0.1 eV, and their lifetimes, which would smooth peaks and dips, are left out.", "A reflectance is a flat surface's at normal incidence, and the colour is that of its mirror reflection in daylight. They and ε are means over polarisations. The film is free-standing and has that mean ε, and the sunlight is AM1.5G. The sphere is far smaller than the wavelength, and a value for a range is a mean over photon energy.", "The lowest plasmon is taken as the first energy at which ε₁ rises through zero with an ε₂ under 2, or under 5 if that zero is sharp."], "structure": {"cell": {"a": 3.978, "c": 6.654}, "sites": [["Pd", "4i", 0, 0.5, 0.263], ["Cu", "1a", 0, 0, 0], ["Ga", "1c", 0.5, 0.5, 0], ["As", "1b", 0, 0, 0.5]], "relaxed_in": "r²SCAN", "starting_structure": "a calculated one, made by putting other elements into a structure from the Materials Project or the Crystallography Open Database and relaxing it with the learned potential PET-OMat"}, "values": {"unscreened_plasma_energy_of_free_electrons_eV": 5.22, "least_unscreened_plasma_energy_over_polarisations_eV": 4.75, "polarisation_of_plasmon_and_onset": "along c", "lowest_plasmon_eV": null, "interband_onset_eV": null, "reflectance_percent": {"450 nm": 51, "550 nm": 58, "633 nm": 58, "650 nm": 58}, "permittivity_at_633_nm": {"ε1": -4.6, "ε2": 18}, "interband_ε2": {"0.5 eV": 45, "0.75 eV": 48, "1 eV": 35, "1.25 eV": 23, "1.5 eV": 21, "2 eV": 17, "3 eV": 10, "5 eV": 6.5}, "plasmonic_quality_−ε1/ε2_at_633_nm": 0.26, "colour_CIELAB": {"L*": 81, "a*": -3, "b*": 5, "C*": 6}, "sunlight_absorbed_by_an_opaque_piece_percent": 38, "daylight_through_a_10_nm_film_percent": 25, "width_of_hyperbolic_range_eV": 0.0, "absorption_of_a_small_sphere_in_water_um2_per_um3": {"400 to 700 nm": 19, "700 to 1350 nm": 5.5}, "mean_interband_ε2_from_800_to_2500_nm": 34}, "ground_state": {"method": "r²SCAN", "program": "dft", "energy_above_hull_meV_per_atom": 33, "magnetic_order": "none"}, "notes_on_the_results": {"notes": ["The free electrons' plasma energy is 5.22 eV (4.7 across c and 6.1 along c). The plasmon is given for light polarised along c, where the crystal conducts best. That polarisation's ε₁ first rises through zero at 4.20 eV, but with an ε₂ of 5.6 that is too damped to count as a plasmon. That polarisation has no plasmon up to 24 eV.", "For light polarised along c, the ε₂ of the transitions between bands is already over 1 at 0.3 eV, the lowest energy that is looked at, so no onset is given.", "At 633 nm, by axis, ε is −0.69 + 18i across c and −12 + 17i along c. Depending on the polarisation, it reflects 53% across c and 68% along c, a contrast of 16 points by the unrounded values.", "The absorption of a small sphere of it in water has no strong, clear peak between 0.5 and 5 eV, but rises to 62 μm² per μm³ by 5 eV. The sphere's plasmon needs ε₁ near −3.5 and a small ε₂.", "From 5.76 eV to 8 eV, the highest that is looked at, ε₁ is negative for one polarisation and positive for another, and that is the widest of several such stretches. But to count as hyperbolic it has to be larger in size than ε₂ in both, and no such range is 0.05 eV wide. Within that stretch it comes nearest at 6.01 eV, where ε is 0.78 + 4.6i across c and −0.94 + 5.6i along c."]}, "run_times": {"this_property": ["r²SCAN single point with independent-particle optics (7 atoms, 576 k-points, 116 bands, k·p interpolation between the k-points): 70 s on 4 vCPUs (AMD EPYC)."]}}